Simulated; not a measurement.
{"formula": "SrTe", "space_group": "Fm-3m", "property": "an insulator's band gap by Slater's half-occupation idea, a semilocal stand-in for GW", "method": {"name": "the DFT-1/2 method, starting from the crystal as relaxed in r²SCAN+rVV10", "program": "VASP 6.6.1; Quantum ESPRESSO 7.5 for the free atoms' tabulated potentials", "run_in": "PBEsol-1/2", "in_general": "Ferreira, Marques and Teles's method (2008) adds to PBEsol the change in an atom's potential on losing half an electron, cut off to give the widest gap. It is self-consistent, without spin–orbit coupling. Against Tran and Blaha's measured gaps (2017), ours average 0.3 eV too wide for 32 semiconductors (at worst 1.0), and too narrow for five wide-gap oxides (0.5), seven wide-gap halides (1.0), and copper(I) oxide and halides (0.9). Quantum ESPRESSO's atomic code gives that change in the potential, and VASP the levels. Our own scripts trim the change, add it to the PAW data, choose the shells and radii, and find the band edges.", "caveats": ["Its base functional and its rule for d shells were kept here partly because the alternatives overshot measured gaps further, and this crystal may have been among those compared."]}, "values": {"band_gap_in_PBEsol-1/2_in_eV": 3.25, "excess_of_the_least_direct_gap_over_the_band_gap_in_PBEsol-1/2_in_eV": 0.57}, "structure": {"cell": {"a": 6.666}, "sites": [["Sr", "4a", 0, 0, 0], ["Te", "4b", 0.5, 0.5, 0.5]], "relaxed_in": "r²SCAN+rVV10", "starting_structure": "a calculated one from the Materials Project"}, "notes_on_the_results": {"notes": ["Band gap in PBEsol-1/2, by VASP, on the structure that r²SCAN+rVV10 gave: 3.25 eV, indirect, from Γ to X. The least direct gap is 3.81 eV, at X.", "In plain PBEsol, the valence top's projection on the atoms' orbitals is 95% Te p. Half an electron was taken from Te 5p.", "The radius was scanned on a coarser k-mesh, where plain PBEsol gives a gap of 1.59 eV. With Te 5p's potential cut off at 2.12, 2.47 and 2.90 Å, the gap is 3.17, 3.19 and 2.70 eV, so 2.30 Å was taken, at the peak of a curve through those.", "With the correction, the projection is 96% Te p at the valence top, and 85% Sr d and 15% Te d at the conduction bottom.", "Band gap in r²SCAN+rVV10 itself, by our DFT code in the ground state: 2.08 eV, indirect, from Γ to X."]}, "run_times": {"this_calculation": ["VASP, PBEsol-1/2 ground state and band-edge search, with the coarser runs that choose the correction (2 atoms, 5×5×5 k-mesh): 29 s on 16 vCPUs (AMD EPYC)."]}}